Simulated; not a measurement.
{"formula": "Ta2Ni3Ge", "space_group": "P6_3/mmc", "property": "magnetic ground state among collinear orders", "method": {"name": "r²SCAN", "program": "dft", "known_error": "On metals of V to Ni other than oxides and halides in our tests, it told rightly whether a magnet has a net moment or is an antiferromagnet in 82 of 96, made strong magnets' net moments 14% too large on average, and gave moments to 13 of 22 that have no magnetic order. Its competing phases and elements may have used any of our builds. Put on one zero, their energies agreed within 0.13 meV per atom in nine of ten, but about one magnetic run in fifty ended in another state."}, "notes": ["The moments are spins alone, and a site's is that within a sphere whose radius is about 0.4 of its atom's shortest bond.", "The values with spin–orbit coupling rest on a further run, with no atom moved and the spins started along c. All the others leave it out.", "Moments that are too large can reverse the polarisation's sign, as they do in iron.", "In our tests r²SCAN made most magnetic metals' net moments too large, a few by over half. A weak moment can be several times too large, and even a large one may not be real."], "caution": "Some of these results are doubtful; see the notes after them.", "structure": {"cell": {"a": 4.871, "c": 7.709}, "sites": [["Ta", "4f", "1/3", "2/3", 0.0633], ["Ni", "6h", 0.8294, 0.6588, 0.25], ["Ge", "2a", 0, 0, 0]], "relaxed_in": "r²SCAN", "starting_structure": "a calculated one from the Materials Project"}, "values": {"magnetic_order": "ferromagnetic", "kind_of_order_is_decided_in_this_method": true, "net_moment_μB_per_formula_unit": 3.0, "magnetisation_T": 0.44, "site_moments_μB": {"Ta": 0.47, "Ni": 0.59}, "spin_polarisation_at_fermi_level_percent": -3, "with_spin_orbit": {"sizes_of_spin_moments_μB": {"Ta": 0.46, "Ni": 0.59}, "net_spin_moment_μB_per_formula_unit": 2.94}, "without_it_on_the_same_k_points": {"sizes_of_spin_moments_μB": {"Ta": 0.47, "Ni": 0.59}, "net_spin_moment_μB_per_formula_unit": 3.0}, "list_of_orders": [{"order": "parallel spins", "energy_meV_per_magnetic_atom": 0}, {"order": "spins opposed in none of the Ni–Ni pairs at 2.49 Å, half of the Ni–Ta pairs at 2.78 Å and none at 2.83 Å (0.2 to 0.5 μB on Ta)", "energy_meV_per_magnetic_atom": 19.7}, {"order": "spins opposed in none of the Ni–Ni pairs at 2.49 Å, all of the Ni–Ta pairs at 2.78 Å and none at 2.83 Å (0.3 μB on Ta and 0.4 μB on Ni)", "energy_meV_per_magnetic_atom": 32}]}, "ground_state": {"method": "r²SCAN", "program": "dft", "energy_above_hull_meV_per_atom": 27}, "notes_on_the_results": {"notes": ["By their coarse meshes of k-points, the list's energies can be several meV off.", "The polarisation is averaged over about 0.1 eV, and is negative since it favours the minority spin.", "This is the lowest state found from 12 collinear starts. The list's distances and energies, per Ta or Ni atom, are from rougher runs with fewer k-points, on the structure relaxed from parallel spins. With the two compared states relaxed and with the full k-points, the best other state lies 20 meV per Ta or Ni atom higher. The list leaves out further states, from +33 up."]}}